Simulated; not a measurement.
{"formula": "Ca2AgFeO3Se", "space_group": "P4/nmm", "property": "band gap", "method": {"name": "HSE06, without phonons or spin–orbit coupling", "program": "dft", "known_error": "In our tests on 44 magnetic insulators of 3d metals, HSE06 missed the measured gap, mostly an edge of absorption, by 0.7 eV on average, and was usually too wide."}, "notes": ["Whether the gap is direct is judged in the zone of the magnetic cell, which is twice as large as the crystal's primitive cell and folds its bands.", "The remaining notes are on the crystal's structure and ground state.", "r²SCAN can choose the wrong magnetic order, or give one to a crystal that really has none."], "values": {"band_gap_eV": 2.27, "gap_type": "direct", "least_direct_gap_eV": 2.27}, "structure": {"origin_choice": 2, "cell": {"a": 3.877, "c": 16.014}, "sites": [["Ag", "2a", 0.75, 0.25, 0], ["Ca", "2c", 0.25, 0.25, 0.2136], ["Ca", "2c", 0.25, 0.25, 0.4191], ["Fe", "2c", 0.25, 0.25, 0.6747], ["O", "2c", 0.25, 0.25, 0.5577], ["O", "4f", 0.75, 0.25, 0.3053], ["Se", "2c", 0.25, 0.25, 0.8755]], "relaxed_in": "r²SCAN", "starting_structure": "a calculated one from the Open Quantum Materials Database"}, "ground_state": {"method": "r²SCAN", "program": "dft", "energy_above_hull_meV_per_atom": 26, "band_gap_eV": 1.55, "magnetic_order": "antiferromagnetic"}, "run_times": {"this_property": ["HSE06 single point with band energies (32 atoms, 16 k-points, bands at 4 k-points, spin-polarised): 94 s on 32 vCPUs (AMD EPYC)."]}}